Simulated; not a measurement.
{"formula": "MgZn2(AsO4)2", "space_group": "P2_1/c", "property": "large polarons", "method": {"name": "r²SCAN, by Fröhlich's model and Feynman's solution of it, from the band masses, the Born charges and the vibrations at Γ", "program": "dft", "known_error": "In our tests on six simple semiconductors and halides, the electrons' coupling lay within 20% of the value that follows from measurements in five (listed by Devreese, arXiv:cond-mat/0004497) and was half of it in CuCl (whose measured phonon we took from memory), and holes, edges of d or f bands and compounds of Pb, Bi or Po weren't tested."}, "notes": ["Spin–orbit coupling is left out. Where an edge is made of the levels of As, other than s levels, it can change that carrier's mass severalfold, and the other values change with the mass.", "Masses are in electron masses, at the polar phonons' energy from each band edge, and α is the Fröhlich coupling. The model leaves out short-range forces, which can trap a carrier whatever its α.", "Here k is in the reciprocal vectors of the cell that is given.", "The remaining notes are on the crystal's structure and ground state.", "The gap in r²SCAN is typically 20 to 30% too narrow, by our tests."], "caution": "Some of these results are doubtful; see the notes after them.", "structure": {"cell": {"a": 5.296, "b": 8.401, "c": 8.871, "beta": 119.76}, "sites": [["Mg", "2a", 0, 0, 0], ["Zn", "4e", 0.0175, 0.1388, 0.6127], ["As", "4e", 0.3536, 0.6939, 0.3062], ["O", "4e", 0.1762, 0.6278, 0.7436], ["O", "4e", 0.2132, 0.5668, 0.1357], ["O", "4e", 0.2753, 0.6365, 0.4595], ["O", "4e", 0.2847, 0.1982, 0.1155]], "relaxed_in": "r²SCAN", "starting_structure": "a calculated one from the Materials Project"}, "values": {"electron_frohlich_coupling": 2.07, "electron_polaron_binding_meV": 120, "electron_polaron_mass_m_e": 0.58, "hole_frohlich_coupling": null, "hole_polaron_binding_meV": null, "hole_polaron_mass_m_e": null, "mean_longitudinal_polar_phonon_meV": 56}, "ground_state": {"method": "r²SCAN", "program": "dft", "energy_above_hull_meV_per_atom": 0, "magnetic_order": "none"}, "notes_on_the_results": {"notes": ["ε∞ is 2.96 and ε₀ is 7.47, and 1/ε∞ − 1/ε₀, as a mean over directions, is 0.203. The longitudinal polar modes that screen most lie between 24 and 114 meV. One mean stands for them only roughly.", "Electrons, at Γ: the conductivity mass is 0.39, and α uses ⟨√m⟩² = 0.39. Summed over the polar modes, α is 2.07, and with a mean phonon of 56 meV the length √(ħ/2mω) is 13.2 Å. The polaron is bound by 120 meV, and its mass is 0.58.", "Holes, at a point near k = (0.32, 0, −0.23): the conductivity mass is 3.1, and α uses ⟨√m⟩² = 4.1. Summed over the polar modes, α is 6.64, and with a mean phonon of 57 meV the length √(ħ/2mω) is 4.1 Å. The polaron is bound by 432 meV, and its mass is 98. With the band's anisotropy, the coupling is taken to add to the polaron's mass as α = 8.00 would in a round band. By direction and band, the masses run from about 2.0 to 16 or more, so one mass stands for them only roughly. The polaron's binding and mass are unsure, since so strongly coupled a carrier may well trap itself and hop, which a large polaron's model doesn't describe. None of these numbers for the holes counts as a value, since in r²SCAN another valley at a point near k = (0.07, 0.38, −0.48), or a flat stretch of the band, lies within 0.05 eV of their edge, and the model leaves that out."]}, "run_times": {"this_property": ["r²SCAN DFPT Γ-point phonons, permittivity and Born charges with their ground state (26 atoms, 36 k-points, further k-points of its own for the field's response): 1.9 min on 16 vCPUs (Intel Xeon).", "r²SCAN single point with band energies, 5 runs (26 atoms, 36 k-points): from 9 s (bands at 27 k-points) to 81 s (bands at 197 k-points) on 16 vCPUs (Intel Xeon), summing to 2.3 min.", "r²SCAN single point with band energies (26 atoms, 36 k-points, bands at 1 k-point): 23 s on 4 vCPUs (Intel Xeon).", "Together these used 68 vCPU-minutes."]}}